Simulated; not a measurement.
{"material": "amorphous Si₈₁Ca₁₉ oxynitride with 14% N", "nominal_atomic_percent": {"Ca": 7.06, "N": 8.8, "O": 54.05, "Si": 30.09}, "how_its_cells_were_made": "The learned potential PET-MAD-S 1.6 cooled 6 melts of about 99 atoms (starting temperature 4100 to 4400 K) at 91 to 98 K/ps, with its pressure corrected to DFT's, to 45% of their starting temperature, and then to 300 K in a few ps. VASP, in r²SCAN+rVV10 without spin, then relaxed each glass's atoms and volume at 0 K. Springs kept the hot anions from pairing. So fast a quench leaves more disorder than a real glass has, and the composition may really crystallise or unmix.", "cell": "Number 3 of 6. One cell's values scatter about the glass's.", "atoms_in_the_cell": {"Ca": 7, "N": 8, "O": 53, "Si": 29}, "structure": {"method": "A learned potential's quench, last relaxed in r²SCAN+rVV10 by our DFT code.", "cubic_cell_side_angstrom": 11.03, "positions_angstrom": {"Ca": [[7.55, 10.24, 7.17], [2.11, 6.49, 3.1], [5.97, 0.22, 1.76], [3.13, 3.88, 8.73], [0.2, 5.19, 5.77], [7.32, 1.82, 9.32], [9.93, 5.34, 2.86]], "N": [[4.61, 4.14, 6.98], [8.62, 9.18, 5.18], [6.48, 8.69, 1.19], [4.01, 3.63, 10.83], [6.25, 6.02, 8.35], [3.25, 9.04, 9.13], [5.36, 6.42, 0.22], [4.84, 1.81, 5.5]], "O": [[7.34, 2.8, 5.41], [8.0, 10.24, 2.64], [3.4, 5.13, 1.66], [9.8, 4.24, 0.59], [4.9, 10.38, 10.8], [3.95, 7.89, 2.04], [7.29, 10.86, 10.69], [7.76, 2.52, 0.95], [9.0, 8.9, 0.47], [1.34, 3.81, 0.24], [2.62, 0.55, 9.95], [4.39, 10.4, 2.9], [5.87, 6.62, 3.08], [9.66, 4.0, 5.03], [0.8, 1.91, 4.06], [0.84, 6.63, 7.57], [10.49, 7.98, 9.5], [4.14, 10.44, 6.8], [5.92, 4.22, 1.59], [7.87, 6.24, 10.15], [0.55, 1.6, 8.69], [6.31, 2.02, 3.12], [9.54, 0.65, 4.12], [8.02, 3.99, 3.11], [3.21, 1.72, 7.75], [6.42, 8.46, 9.53], [0.44, 8.82, 0.87], [1.98, 9.0, 3.03], [10.22, 6.77, 4.62], [1.68, 10.61, 7.57], [2.74, 9.89, 0.82], [8.52, 7.63, 2.83], [7.07, 0.25, 4.93], [0.42, 6.09, 1.36], [2.22, 6.12, 5.43], [2.57, 8.43, 6.52], [2.61, 2.73, 2.31], [10.66, 10.5, 10.04], [0.19, 5.44, 9.72], [5.21, 6.59, 5.79], [7.36, 5.46, 5.03], [10.52, 9.02, 3.35], [3.5, 6.3, 7.83], [9.31, 6.07, 7.99], [5.05, 4.39, 4.31], [2.73, 3.32, 5.0], [9.02, 0.57, 8.24], [0.43, 0.06, 2.24], [0.98, 4.51, 3.51], [8.01, 3.83, 8.76], [10.11, 2.2, 2.07], [9.65, 1.85, 10.41], [5.97, 0.89, 7.81]], "Si": [[2.77, 3.68, 1.0], [10.22, 0.82, 9.25], [9.39, 2.67, 0.71], [2.33, 6.89, 6.81], [4.28, 3.48, 5.49], [8.08, 8.81, 1.79], [8.13, 4.05, 4.79], [0.6, 9.49, 2.32], [6.96, 3.22, 2.2], [6.35, 1.7, 4.78], [1.79, 3.14, 3.7], [6.33, 9.61, 10.67], [5.85, 5.81, 4.51], [3.37, 9.43, 2.24], [6.36, 6.84, 9.87], [4.58, 0.96, 7.0], [8.4, 10.53, 4.24], [7.93, 5.39, 8.71], [10.69, 6.59, 8.71], [1.98, 0.84, 8.49], [4.76, 4.87, 0.67], [4.98, 5.75, 7.21], [2.97, 9.56, 7.59], [10.73, 1.17, 3.16], [5.46, 7.39, 1.68], [0.21, 4.99, 0.24], [9.46, 8.1, 4.2], [10.41, 9.05, 10.71], [3.31, 10.12, 10.35]]}}, "density": {"method": "The volume that VASP's r²SCAN+rVV10 gave after the learned potential's quench.", "known_error": "It was 4% from the measured density (root mean square) in 45 oxide glasses and dense films.", "g_per_cm3": 2.54}, "thermal_conductivity": {"method": "Calculated by the harmonic theory of Allen and Feldman, in r²SCAN+rVV10 without spin, by our plane-wave PAW DFT code. That relaxed the cell's atoms again at its volume, to 0.003 eV/Å, and found its force constants by perturbation theory, at 500 eV and Γ. They were interpolated to 4×4×4 wavevectors, with the long-ranged forces of the Born charges. A mode's diffusivity sums its couplings to the others by the heat flux, and we gave that sum's delta function a Gaussian's standard deviation of 1.5 meV, which is four spacings of the lower half of the modes. The modes have Bose–Einstein statistics, and the structure is frozen at every temperature. Anharmonicity, the long free paths of sound waves, any electrons' heat and a film's interfaces are left out.", "known_error": "It usually reads low, and it failed its check on films. For about 55 bulk oxide glasses at room temperature, it gave a median 0.8 of the measured value, and 0.65 to 1.1 for eight in ten. About a quarter of those were measured as diffusivities, which we multiplied by our own heat capacities. For 19 oxide and nitride films the median was 0.8 too, but that range was 0.5 to 1.6, and it predicted the changes between one laboratory's films no better than assuming none. In–Zn and In–Ga–Zn oxides read 0.45 to 0.75, and no oxide of Hf or Zr could be checked. Other temperatures are nearly unchecked, and the cold values can be much lower still, as Si₃N₄'s was at 100 K.", "at_300_k_w_per_m_k": 0.827, "along_x_y_and_z_at_300_k_w_per_m_k": [0.945, 0.872, 0.663], "by_temperature_w_per_m_k": {"100 K": 0.403, "150 K": 0.567, "200 K": 0.681, "250 K": 0.764, "300 K": 0.827, "400 K": 0.913, "500 K": 0.968, "600 K": 1.0}}, "dielectric_response": {"method": "Perturbation theory in r²SCAN+rVV10 by our DFT code, on a shifted 2×2×2 mesh, with the ions' part from the harmonic modes at Γ. One soft mode can dominate that part in a cell.", "known_error": "These weren't themselves checked against measurements. In 356 oxide cells both constants were a median 2% above those of a method in VASP, whose static constant erred by about 25% against measured oxides. That one was 1.6 to 1.8 times too high for five of nine films with much La or Zr, and only 0.4 to 0.6 of the four highest measured constants, those of Nb₂O₅, SrTa₂O₆, LaLuO₃ and a bismuth borate.", "electronic_dielectric_constant": 2.55, "static_dielectric_constant": 5.86, "mean_born_charges_e": {"Ca": 2.36, "N": -1.98, "O": -1.73, "Si": 3.13}}, "run_times": ["r²SCAN+rVV10 relaxation, perturbation theory with a field and Allen–Feldman sums in our DFT code (97 atoms): 372 s on 16 vCPUs (AMD EPYC)."]}